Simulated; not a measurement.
{"material": "amorphous SiO₂/largely crystalline HfO₂ with an oxide layer of 75% Al and 25% Te", "family": "dipole layers between amorphous silica and largely crystalline hafnia", "design": {"dopant": "Al", "codopant": "Te", "share": 25}, "added_cations_1e14_per_cm2": {"Al": 5.44, "Te": 1.81}, "method": "Learned potentials made this structure. NEP89 quenched the two films, and PET-MAD relaxed them, and then, with every mass set to 25 u, melted the middle of the stack at 5000 K, held it at 3200 K for 4.5 ps, cooled it to 1400 K in 9 ps and then to 100 K, and relaxed it. r²SCAN at 500 eV (PAW, Γ point, dipole correction) then relaxed it for up to 12 steps, towards 0.12 eV/Å. Atoms tagged 0 stayed where the potentials put them, and those tagged 2 moved as one body. The undoped stacks' and crystalline oxides' values were calculated beforehand in the DFT code, with the same PAW files. A threshold shift is the vacuum step of a blank, which is the same stack with a layer of HfO₂, less this stack's.", "check_against_measurements": "This method missed its check: for six elements, differences between mean shifts were 0.32 V off, where 0.25 was allowed and predicting no change gives 0.44. That supports a large change's direction, and not its size. The other quantities are unchecked. Measured with Al alone, in other stacks: +40 mV for each 10¹⁴/cm² (Suarez-Segovia et al., IEEE Electron Device Letters), and +0.12 V for 0.56 nm of its oxide (Zheng et al., IEEE Transactions on Electron Devices, 2022). No measured shift was compared for Te.", "limits": "There is no silicon channel, gate metal or fixed charge, and the layer was put at the interface by hand. The potentials have no explicit long-range electrostatics. PET-MAD's energies favour large dipoles more than r²SCAN's do, so it probably exaggerates differences between layers. The slab's free faces can set its gap. The melt's height is fixed by an assumed volume for each oxide, which the added thickness mostly repeats.", "note": "This is one small glass. Its step scatters from glass to glass by 0.6 to 1.2 V, depending on the layer, so only the mean of many is a prediction. A state's shares are as the DFT code divides it among the atoms, and another division would give other shares.", "zero_of_the_shifts": "The blank only adds HfO₂ to HfO₂, which should shift nothing, yet its vacuum step lies 0.26 ± 0.05 V from that of the stack with no layer, for an unknown cause. So the zero of these shifts is unsure by about that much, and those from the blank were mostly more negative than the measured ones. This layer's mean shift is negative from the blank and positive from the stack with no layer, so the calculation doesn't show which way it moves a threshold.", "threshold_shift_of_all_cells_V": {"mean": -0.056, "standard_error": 0.079, "cells": 127, "mean_from_the_stack_with_no_layer": 0.21}, "r2SCAN": {"vacuum_step_hafnia_less_silica_eV": 0.118, "slab_gap_eV": 2.621, "highest_filled_state_shares": {"O": 0.95, "Si": 0.0, "Hf": 0.05, "Te": 0.0, "Al": 0.0}, "lowest_empty_state_shares": {"O": 0.46, "Si": 0.02, "Hf": 0.05, "Te": 0.45, "Al": 0.01}, "threshold_shift_V": -1.736, "largest_force_left_eV_per_angstrom": 0.147, "dopants": {"Al": {"effective_coordination_number": 4.23, "oxygen_bond_angstrom": 1.798, "share_of_its_oxygens_on_Si": 0.24, "share_of_its_oxygens_on_Hf": 0.81}, "Te": {"effective_coordination_number": 3.4, "oxygen_bond_angstrom": 1.922, "share_of_its_oxygens_on_Si": 0.14, "share_of_its_oxygens_on_Hf": 0.71}}, "Si_O_Si_bridges": 43, "oxygens_on_one_Si": 10, "O_O_bonds": 0}, "structure_from_the_learned_potentials": {"cell_angstrom": [10.5, 10.5, 29.0], "elements": "O O O O Si O Si O O O O O Si O O Si Si Si O Si Si O O O Si O Si O O Si O O O Si O O O O O Si Si O O Si O O O O O Si Si O O O O O O Si Si O Si O O O Si Si O O Si O O Si O O Hf Hf O O O O O O O O O Hf Hf O Hf O Hf Hf Hf Hf O O Hf O Hf O O O O O O O O Hf Hf O Hf Hf Hf O O O Hf O O O O O O Hf O Hf O O O O O O Hf Hf O O O Hf O O O O Hf Hf O O O O O O O O Te O Al Al O O O O Al Al Te Al Al", "tags": "101100001101111010111001000011101101111100010001011101000000111001010010112112121122211212111222212212111212222211222221211211111212212111122212111111111111111111111", "positions_angstrom": [[4.611, 6.588, 10.665], [8.443, 6.073, 7.903], [8.252, 5.262, 13.295], [4.892, 9.163, 11.379], [9.724, 2.888, 8.384], [2.887, 0.908, 8.089], [4.263, 3.494, 7.057], [10.034, 6.24, 5.893], [0.553, 9.487, 10.236], [2.214, 10.103, 12.15], [4.219, 4.968, 6.39], [10.11, 6.731, 10.059], [3.638, 1.73, 9.288], [4.525, 2.918, 15.023], [1.08, 7.64, 11.995], [7.697, 0.242, 5.914], [2.065, 1.297, 12.009], [8.454, 5.959, 6.27], [5.884, 0.964, 12.065], [5.556, 4.038, 15.549], [8.265, 5.063, 14.91], [3.634, 6.554, 8.251], [2.22, 6.694, 6.087], [0.524, 1.632, 11.707], [1.938, 1.7, 7.002], [7.77, 4.581, 5.68], [6.352, 8.117, 6.174], [4.83, 7.526, 6.029], [8.173, 5.241, 10.601], [5.657, 10.492, 10.8], [2.506, 4.766, 14.433], [3.028, 2.708, 6.3], [8.907, 8.746, 8.967], [9.11, 5.663, 9.319], [8.655, 2.882, 7.197], [9.3, 1.916, 9.662], [6.231, 7.185, 12.631], [6.528, 8.871, 15.901], [2.827, 1.825, 10.681], [9.496, 1.774, 11.276], [7.491, 9.409, 8.557], [9.236, 10.458, 5.47], [0.541, 7.594, 7.988], [1.735, 8.903, 11.168], [6.641, 9.567, 5.442], [3.904, 3.24, 8.649], [10.012, 4.357, 9.019], [6.931, 9.866, 10.007], [6.643, 8.289, 7.756], [3.271, 6.759, 9.785], [8.912, 4.674, 11.958], [2.764, 8.292, 10.081], [7.672, 0.173, 7.548], [3.687, 7.458, 13.031], [0.144, 10.117, 7.755], [0.609, 8.67, 5.587], [5.844, 3.1, 6.886], [0.024, 8.908, 8.836], [0.727, 7.261, 6.387], [7.322, 1.73, 5.362], [0.738, 6.268, 11.144], [2.539, 1.943, 13.363], [2.09, 5.796, 10.382], [1.306, 0.767, 5.83], [0.179, 10.134, 6.125], [4.896, 7.622, 11.879], [0.671, 2.4, 7.803], [8.838, 3.073, 11.981], [3.73, 6.478, 6.654], [7.495, 7.1, 5.628], [4.935, 0.838, 9.624], [7.357, 3.101, 6.268], [9.748, 4.909, 15.483], [9.898, 1.874, 20.071], [7.478, 7.151, 23.21], [6.077, 7.395, 14.609], [1.901, 7.053, 15.107], [8.626, 1.901, 23.638], [7.326, 4.816, 19.392], [8.952, 3.653, 21.825], [5.154, 8.921, 19.838], [10.438, 8.984, 19.992], [3.375, 5.398, 23.635], [0.978, 3.648, 21.632], [0.939, 8.901, 23.59], [1.169, 0.211, 19.526], [10.494, 9.706, 16.412], [8.627, 8.899, 23.638], [5.277, 3.77, 19.084], [6.226, 3.653, 21.625], [2.948, 8.893, 14.726], [8.92, 3.506, 19.439], [0.036, 7.224, 18.945], [7.478, 3.651, 23.211], [3.381, 8.905, 23.634], [6.185, 8.903, 23.579], [4.817, 8.903, 22.105], [9.452, 9.39, 14.573], [10.069, 8.902, 22.116], [3.38, 1.902, 23.634], [10.228, 5.261, 19.954], [3.697, 3.651, 21.817], [7.055, 9.444, 13.426], [5.466, 4.124, 17.144], [3.322, 4.07, 18.823], [3.702, 7.152, 21.825], [10.483, 3.465, 18.068], [4.817, 1.903, 22.104], [7.481, 0.15, 23.211], [0.936, 1.903, 23.593], [10.069, 1.902, 22.117], [2.231, 3.65, 23.215], [7.9, 7.957, 17.126], [4.599, 10.042, 14.406], [8.95, 7.154, 21.82], [6.181, 5.402, 23.582], [2.231, 7.151, 23.216], [6.228, 7.15, 21.623], [0.98, 7.154, 21.631], [4.976, 5.546, 20.028], [3.701, 0.154, 21.818], [4.284, 7.454, 15.462], [6.174, 7.221, 17.853], [2.235, 0.151, 23.216], [7.708, 6.529, 15.48], [6.633, 6.669, 19.647], [5.031, 1.893, 19.925], [9.478, 1.479, 15.996], [8.558, 9.882, 17.372], [0.933, 5.406, 23.583], [5.845, 0.31, 17.78], [8.623, 5.404, 23.634], [4.814, 5.401, 22.107], [1.552, 3.836, 19.483], [6.185, 1.904, 23.578], [1.485, 8.738, 18.072], [3.221, 10.232, 19.166], [7.719, 1.146, 16.883], [0.7, 0.707, 17.625], [8.954, 0.151, 21.825], [0.979, 0.15, 21.636], [6.228, 0.151, 21.625], [1.106, 5.355, 15.995], [10.065, 5.405, 22.11], [8.749, 0.516, 12.022], [1.562, 3.147, 15.966], [1.983, 1.975, 19.713], [3.719, 9.537, 16.697], [9.977, 7.725, 16.936], [1.469, 10.02, 15.158], [6.447, 0.964, 15.309], [5.193, 5.401, 14.655], [8.814, 9.281, 12.841], [1.298, 5.857, 17.892], [5.993, 0.386, 13.688], [5.106, 0.206, 19.426], [7.201, 3.883, 15.261], [7.658, 2.482, 18.292], [8.5, 7.322, 18.988], [0.005, 5.126, 12.009], [5.34, 10.191, 16.175], [0.322, 2.248, 16.823], [3.448, 8.505, 18.328], [2.816, 3.037, 14.672], [3.488, 6.19, 14.424]]}, "structure_after_r2SCAN": {"cell_angstrom": [10.5, 10.5, 29.0], "elements": "O O O O Si O Si O O O O O Si O O Si Si Si O Si Si O O O Si O Si O O Si O O O Si O O O O O Si Si O O Si O O O O O Si Si O O O O O O Si Si O Si O O O Si Si O O Si O O Si O O Hf Hf O O O O O O O O O Hf Hf O Hf O Hf Hf Hf Hf O O Hf O Hf O O O O O O O O Hf Hf O Hf Hf Hf O O O Hf O O O O O O Hf O Hf O O O O O O Hf Hf O O O Hf O O O O Hf Hf O O O O O O O O Te O Al Al O O O O Al Al Te Al Al", "tags": "101100001101111010111001000011101101111100010001011101000000111001010010112112121122211212111222212212111212222211222221211211111212212111122212111111111111111111111", "positions_angstrom": [[4.671, 6.611, 10.613], [8.443, 6.073, 7.903], [8.401, 5.368, 13.383], [4.929, 9.149, 11.393], [9.724, 2.888, 8.384], [2.887, 0.908, 8.089], [4.263, 3.494, 7.057], [10.034, 6.24, 5.893], [0.566, 9.49, 10.222], [2.276, 10.181, 12.01], [4.219, 4.968, 6.39], [10.16, 6.752, 10.042], [3.638, 1.736, 9.283], [5.02, 2.712, 14.896], [1.158, 7.682, 11.963], [7.697, 0.242, 5.914], [2.13, 1.342, 11.988], [8.454, 5.959, 6.27], [5.948, 0.961, 12.025], [6.027, 3.865, 15.414], [8.737, 4.939, 14.966], [3.634, 6.554, 8.251], [2.22, 6.694, 6.087], [0.573, 1.718, 11.782], [1.938, 1.7, 7.002], [7.77, 4.581, 5.68], [6.352, 8.117, 6.174], [4.83, 7.526, 6.029], [8.217, 5.314, 10.638], [5.662, 10.479, 10.796], [3.016, 4.615, 14.376], [3.028, 2.708, 6.3], [8.907, 8.747, 8.97], [9.137, 5.683, 9.324], [8.655, 2.882, 7.197], [9.344, 1.955, 9.677], [6.377, 7.104, 12.482], [7.061, 8.718, 15.662], [2.806, 1.918, 10.635], [9.565, 1.877, 11.289], [7.491, 9.409, 8.557], [9.236, 10.458, 5.47], [0.541, 7.594, 7.988], [1.8, 8.942, 11.124], [6.641, 9.567, 5.442], [3.904, 3.24, 8.649], [10.012, 4.357, 9.019], [6.928, 9.863, 9.987], [6.643, 8.289, 7.756], [3.313, 6.781, 9.785], [8.972, 4.758, 11.987], [2.797, 8.317, 10.019], [7.672, 0.173, 7.548], [3.819, 7.374, 13.006], [0.144, 10.117, 7.755], [0.609, 8.67, 5.587], [5.844, 3.1, 6.886], [0.024, 8.908, 8.836], [0.727, 7.261, 6.387], [7.322, 1.73, 5.362], [0.8, 6.31, 11.13], [2.745, 1.923, 13.308], [2.139, 5.811, 10.374], [1.306, 0.767, 5.83], [0.179, 10.134, 6.125], [4.997, 7.596, 11.866], [0.671, 2.4, 7.803], [8.886, 3.158, 12.006], [3.73, 6.478, 6.654], [7.495, 7.1, 5.628], [4.903, 0.808, 9.629], [7.357, 3.101, 6.268], [10.289, 4.787, 15.269], [10.434, 2.12, 19.98], [8.075, 7.329, 23.104], [6.716, 7.153, 14.448], [2.517, 6.849, 15.259], [9.222, 2.079, 23.531], [7.806, 4.924, 19.166], [9.549, 3.83, 21.718], [5.788, 9.133, 19.809], [10.863, 9.153, 19.879], [3.972, 5.575, 23.529], [1.575, 3.826, 21.526], [1.536, 9.078, 23.484], [1.823, 0.129, 19.397], [10.743, 9.933, 16.046], [9.224, 9.077, 23.532], [5.785, 3.929, 18.98], [6.823, 3.831, 21.519], [3.432, 8.694, 14.893], [9.424, 3.649, 19.305], [0.631, 7.332, 18.892], [8.075, 3.829, 23.105], [3.978, 9.082, 23.528], [6.782, 9.08, 23.473], [5.414, 9.081, 21.998], [9.788, 9.592, 14.191], [10.666, 9.08, 22.009], [3.977, 2.08, 23.528], [10.76, 5.384, 19.858], [4.294, 3.829, 21.711], [7.26, 9.36, 13.19], [5.871, 4.061, 16.995], [3.826, 4.264, 18.825], [4.298, 7.33, 21.718], [10.95, 3.573, 17.875], [5.414, 2.081, 21.998], [8.078, 0.328, 23.105], [1.533, 2.081, 23.486], [10.666, 2.08, 22.01], [2.828, 3.828, 23.108], [8.429, 8.029, 17.041], [4.931, 10.009, 14.44], [9.547, 7.332, 21.713], [6.778, 5.58, 23.476], [2.828, 7.329, 23.109], [6.824, 7.328, 21.517], [1.577, 7.332, 21.525], [5.564, 5.734, 19.922], [4.298, 0.332, 21.712], [4.971, 7.265, 15.236], [6.683, 7.54, 17.911], [2.832, 0.329, 23.11], [8.209, 6.333, 15.673], [7.261, 6.794, 19.596], [5.576, 2.063, 19.796], [10.012, 1.535, 15.918], [8.862, 10.008, 17.11], [1.53, 5.584, 23.477], [6.326, 0.398, 17.594], [9.22, 5.582, 23.528], [5.411, 5.579, 22.0], [2.039, 3.92, 19.385], [6.782, 2.082, 23.472], [2.287, 8.572, 18.522], [3.875, 10.316, 19.011], [8.124, 1.334, 16.705], [1.169, 0.537, 17.508], [9.55, 0.329, 21.719], [1.576, 0.328, 21.529], [6.825, 0.328, 21.519], [1.63, 5.133, 15.998], [10.662, 5.582, 22.004], [8.773, 0.601, 11.91], [2.151, 3.002, 16.0], [2.407, 2.034, 19.321], [4.36, 9.227, 16.734], [10.554, 8.061, 16.865], [1.919, 9.844, 15.048], [6.956, 0.843, 15.124], [5.723, 5.172, 14.463], [8.991, 9.341, 12.552], [1.74, 5.864, 17.805], [6.244, 0.334, 13.603], [5.63, 0.393, 19.259], [7.726, 3.671, 15.272], [8.164, 2.55, 18.214], [9.091, 7.325, 18.833], [0.065, 5.18, 12.002], [5.891, 10.039, 16.074], [0.87, 2.177, 16.883], [4.222, 8.425, 18.513], [3.295, 2.893, 14.616], [3.995, 6.038, 14.352]]}, "run_times": ["melt and quench of 2 cells with the learned potential PET-MAD, 64 runs (165 atoms): 1,908 to 4,987 s each on 4 vCPUs (AMD EPYC, Intel Xeon).", "r²SCAN relaxation, 128 runs (165 atoms): 108 to 736 s each on 16 vCPUs (AMD EPYC, Intel Xeon).", "HSE06 single point, 4 runs (165 atoms): 373 to 729 s each on 16 vCPUs (AMD EPYC, Intel Xeon)."]}